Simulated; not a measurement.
{"formula": "Cu6ScO8", "space_group": "Fm-3m", "property": "electron–phonon coupling and superconductivity", "method": {"name": "An attempt at harmonic phonons and their coupling to the electrons by linear response in r²SCAN, without spin–orbit coupling, and then at the isotropic Eliashberg equations, with an assumed μ* of 0.13, the conventional value (arXiv:cond-mat/9604124), which we take at the phonons' root mean square energy", "program": "dft", "known_error": "In our tests on 39 superconductors it gave 0.3 to 5.5 times the measured transition temperature, and typically 1.3 times, on 20 its λ was typically 1.5 times the value inferred from experiment, and a few metals that hardly superconduct, or don't, got transitions of up to 12 K."}, "notes": ["The remaining notes are on the crystal's structure and ground state.", "Without a U, r²SCAN can turn an insulating oxide or halide with moments into a metal.", "r²SCAN can give a metal moments that are too large, or that the real one lacks, and can choose the wrong order."], "caution": "Some of these results are doubtful; see the notes after them.", "values": {"electron_phonon_coupling_lambda": null, "superconducting_temperature_K": null}, "structure": {"cell": {"a": 9.092}, "sites": [["Cu", "24d", 0, 0.25, 0.25], ["Sc", "4a", 0, 0, 0], ["O", "32f", 0.1407, 0.1407, 0.1407]], "relaxed_in": "r²SCAN", "starting_structure": "a calculated one, made by putting other elements into a structure from the Materials Project or the Crystallography Open Database and relaxing it with the learned potential PET-OMat"}, "ground_state": {"method": "r²SCAN", "program": "dft", "energy_above_hull_meV_per_atom": 18, "magnetic_order": "ferrimagnetic"}, "notes_on_the_results": {"notes": ["No value is given. The ground state has moments, which a run in PBEsol didn't keep, and this calculation is of the crystal without them.", "The run for the linear response has 5.7 times as many states at the Fermi level as the ground state's, so its coupling could be that of another state. Relaxed again, its volume is 0.4% smaller. The run's numbers follow all the same. They may be far off.", "The DFT code relaxed the crystal again in r²SCAN, where its volume is 0.4% smaller. Linear response gave its harmonic phonons and their coupling to the electrons, on a mesh that stands for a supercell 13 Å wide. The electrons' smearing of 0.4 eV, with which the phonons were calculated, can hide a weak charge-density wave. For the sums over the Fermi surface, the phonons and their coupling were interpolated onto a much denser mesh.", "Coupling: λ = 0.34, with 0.57 states per eV per atom at r²SCAN's Fermi level. The density of states is averaged over much less than 0.1 eV, and a mean over that range differs from it. The phonons that couple have a logarithmic mean of 32.0 meV and a root mean square of 44.7 meV, so λ⟨ω²⟩ = 673 meV². That product goes inversely as the mass of the atoms that move, so it weighs light atoms most, and compares the strength of scattering only between crystals of like masses. The highest phonon is 72.6 meV.", "Phonons under 36.4 meV give half of λ. By wavevector, the 48% of the zone that couples most strongly gives half. The three lowest of the 45 branches give 13%. By the atoms that move, Cu gives 0.15, Sc gives 0.02 and O gives 0.17.", "Transition: the isotropic Eliashberg equations give 0.11 K with an assumed repulsion of μ* = 0.13 at the phonons' root mean square energy, 0.40 K with 0.10 and none down to 0.1 K with 0.16. McMillan's formula gives 0.14 K, and Allen and Dynes's 0.14 K.", "The anisotropic equations, which let the gap vary over the Fermi surface as it can in a clean crystal, and follow the density of states away from the Fermi level, give 0.24 K. At a quarter of that temperature, the middle 90% of the states at the Fermi level have gaps of 0.019 to 0.046 meV, a spread of 84% of their mean. With a transition under 1 K, that spread is unsure, and isn't among the values.", "The coupling makes the electrons 1 + λ = 1.34 times as heavy, and with that their heat capacity over the temperature is γ = 27.06 mJ/(mol K²) per formula unit. The bands alone give a plasma energy of E = 2.2 eV and a Fermi speed of v = 0.21 × 10⁶ m/s, in the mean over directions. Without defects, the London penetration depth is then ħc√(1 + λ)/E = 102 nm. Mitrović's fit gives a superconducting gap of Δ = 0.0163 meV for the isotropic transition, and so a coherence length of ħv/(πΔ(1 + λ)) = 1970 nm.", "With an eighth of the points on the mesh for the Fermi surface, λ comes out 1% lower, and the transition 0.1 K lower. The full mesh's density of states is within 3% of the converged one. The phonons' own mesh wasn't refined.", "The Fermi level lies on a narrow peak, where the density of states is 31% above its mean over about 0.2 eV either way. The smeared phonons don't feel that peak, and scattering would wash it out, so λ may be too high. Spin fluctuations are left out, and if they are strong here they would lower the transition, or remove it.", "The remaining notes are on the crystal's structure and ground state.", "In its magnetic order, a distortion strains the crystal by up to 0.3% and shifts atoms by up to 0.03 Å, which is averaged out in the structure that is given."]}, "run_times": {"this_property": ["r²SCAN single point, 2 runs (15 atoms): 5 s (4×4×4 k-mesh) and 10 s (8×8×8 k-mesh) on 4 vCPUs (AMD EPYC).", "r²SCAN relaxation (15 atoms, 6×6×6 k-mesh, 5 steps): 14 s on 4 vCPUs (AMD EPYC).", "r²SCAN DFPT electron–phonon coupling with its ground state, Boltzmann resistivity and Eliashberg equations (15 atoms, 6×6×6 k-mesh, 2×2×2 q-mesh, 14×14×14 fine k- and q-mesh): 6.6 min on 60 vCPUs (Intel Xeon).", "Together these used 6.6 vCPU-hours."]}}